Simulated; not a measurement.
{"step": "CH3CH* + O* → CH3C* + OH*", "face": "Cu(111)", "about": "Part of a network of reactions for the thermal atomic layer deposition of Cu on itself. The slab was cut from the crystal at rev-vdW-DF2's lattice (a = 3.608 Å), and is 6.2 Å thick, with its lowest 50% of atoms held. In rev-vdW-DF2's tests of this slab with Cl, CO and an adatom, a finer k-mesh than the energies' moved an energy of adsorption by up to 0.02 eV (1.4%), a wider cell (where the site was the same) by 0.03 eV (2.2%), and more held layers by 0.04 eV (3.0%), where the percentages are of those energies' mean size.", "method": "Plane-wave PAW DFT in our DFT code. rev-vdW-DF2 made the structures and vibrations, from starts that learned potentials proposed, and r²SCAN+rVV10, optB88-vdW and RPBE are single points on those structures. optB88-vdW is close kin to rev-vdW-DF2, so their agreement shows little, and RPBE has no dispersion, so it binds large fragments too weakly. A star marks what is adsorbed. Each fragment is alone in its cell on a clean face, where a film that grows is crowded and rough. Energies are electronic, with no zero-point energy unless they say so. The slab is Cu64, with its lowest 32 atoms held, in a cell of 0.90 nm² by 22.5 Å, with a dipole correction. Its k-mesh is 2×2 shifted for structures and 4×4 shifted for energies, which are extrapolated from a Gaussian smearing of 0.2 eV. Each energy had a search for lower electronic states. rev-vdW-DF2's also tested for a magnet, and the other methods have spin only where it found one. Wavenumbers are with the slab held still, so by the reduced mass the stretch of a bond to one of its atoms is too low, by up to about half where that atom is much the lighter. Reactants and products are each at their lowest found, and apart, from runs that aren't among those timed here. Atoms count as bonded within 1.22 times the sum of their covalent radii plus 0.1 Å, and hollows of different stacking aren't told apart.", "search": "The learned potential PET-MAD began 18 scans and 40 guesses with the bonds half made, and refined the lowest, which it also tried at 24 other places. Another learned potential climbed from 32 copies of the lowest tops. DFT tried 2 of the lowest paths, and a lower one may exist. Moves between sites and conformers are taken to be faster than the step. One calculator jumped between all these structures, which is the likely cause of any warning on its trajectory's energy.", "known_errors": ["Against 15 barriers of small molecules on Ru, Rh, Ir and NiAl, derived from measurements (three are those of functionals that match molecular beams, one of them RPBE), the mean absolute error was 0.41 eV (46% of the mean size) in rev-vdW-DF2, 0.50 (55%) in r²SCAN+rVV10, 0.35 (39%) in optB88-vdW and 0.16 (18%) in RPBE. On average rev-vdW-DF2 put the 7 from the gas 0.56 eV (77%) too low, the 5 splittings on the surface 0.29 eV (31%) too low and the 3 recombinations 0.28 eV (22%) too high. In rev-vdW-DF2, 29 differences between them of over 0.2 eV (0.87 on average) were 58% off, and 86% had the right sign. So rev-vdW-DF2 missed our pass mark (0.2 eV and 25%, with differences under 50% off and 85% right in sign). RPBE met it. Trends between faces are barely tested. No measured case had a halogen, a precursor or a large ligand, or was on Mo or a silicide.", "A random 162 steps were searched again on PET-MAD alone, about three times as hard and from another seed. In rev-vdW-DF2 its top was over 0.1 eV lower (about 14% of a typical barrier) in 24, and that much higher in 11. Only 10 of the lower ones were converged saddles that lead to the products, and those were at most 0.5 eV lower.", "As a test of the program alone, VASP made r²SCAN+rVV10 single points on the same structures for 1099 steps of smaller fragments without spin. Its barriers differed from our DFT code's by a mean 0.004 eV (0.6% of their mean size), and by at most 0.03."], "outcome": "The top is a saddle that was converged on DFT's forces, with a negative curvature along its mode. DFT relaxations from its two sides gave the structures before and after it. Those could stop at 0.05 eV/Å, so either may be a shelf and no true minimum.", "top_above_the_reactants_eV": {"rev-vdW-DF2": 0.91, "r²SCAN+rVV10": 1.01, "optB88-vdW": 0.95, "RPBE": 0.92, "range": "0.10 eV, 11% of their mean size (0.10 eV without RPBE)"}, "reaction_energy_eV": {"rev-vdW-DF2": -0.39, "r²SCAN+rVV10": -0.38, "optB88-vdW": -0.37, "RPBE": -0.4, "range": "0.03 eV, 8% of their mean size (0.02 eV without RPBE)", "signs": "agree"}, "rates": {"about": "By transition-state theory, at kT/h over the highest in free energy of the top and the two sides, with no tunnelling, diffusion or count of equivalent paths. Where two fragments meet, a constant is per site, and is to be multiplied by both coverages. The adsorbate's atoms vibrate harmonically on a rigid slab, with imaginary modes and those under 50 cm⁻¹ raised to that, which understates the entropy of what is loosely bound.", "°C": [200, 300, 400], "forward": {"rev-vdW-DF2_zero_point_change_to_the_top_eV": -0.14, "rev-vdW-DF2_prefactor_over_the_top_at_300_°C_per_s": "9.8e+12", "log10_rate_constant_per_s": {"rev-vdW-DF2": [4.7, 6.2, 7.3], "r²SCAN+rVV10": [3.7, 5.4, 6.6], "optB88-vdW": [4.3, 5.9, 7.0], "RPBE": [4.6, 6.1, 7.2], "range": [1.0, 0.8, 0.7], "range_without_RPBE": [1.0, 0.8, 0.7]}}, "backward": {"rev-vdW-DF2_zero_point_change_to_the_top_eV": -0.14, "rev-vdW-DF2_prefactor_over_the_top_at_300_°C_per_s": "3.9e+12", "log10_rate_constant_per_s": {"rev-vdW-DF2": [0.2, 2.4, 3.9], "r²SCAN+rVV10": [-0.7, 1.6, 3.3], "optB88-vdW": [-0.1, 2.2, 3.7], "RPBE": [0.0, 2.2, 3.8], "range": [0.9, 0.8, 0.6], "range_without_RPBE": [0.9, 0.8, 0.6]}}}, "in_rev-vdW-DF2": {"apart": {"CH3CH*": "C to 3 Cu", "O*": "O to 3 Cu", "CH3C*": "C to 3 Cu", "OH*": "O to 3 Cu"}, "along_the_path": {"before": {"eV_against_the_top_on_the_structures_mesh": -0.93, "parting_C1–H2_Å": 1.13, "forming_H2–O7_Å": 2.93, "bonded": "C to 3 Cu; O to 3 Cu"}, "top": {"eV_against_the_top_on_the_structures_mesh": 0.0, "parting_C1–H2_Å": 1.42, "forming_H2–O7_Å": 1.24, "bonded": "C to 3 Cu; O to 3 Cu"}, "after": {"eV_against_the_top_on_the_structures_mesh": -1.17, "parting_C1–H2_Å": 4.16, "forming_H2–O7_Å": 0.97, "bonded": "C to 3 Cu; O to 3 Cu"}}, "at_the_top": {"bonds_to_the_slab_Å": {"C1–Cu(s)": [1.96, 1.99, 2.11], "O7–Cu(s)": [1.92, 1.97, 2.13]}, "own_bonds_Å": {"C1–C3": 1.5, "C3–H4": 1.1, "C3–H5": 1.1, "C3–H6": 1.1, "H2–O7": 1.24}, "bader_charge_e": -1.14, "bader_charges_e": {"C1": -0.62, "H2": 0.4, "C3": 0.03, "H4": 0.03, "H5": 0.01, "H6": 0.03, "O7": -1.02}, "work_function_eV": {"clean": 5.02, "with_it": 4.82}, "d_band_centre_of_the_bonded_atoms_when_clean_eV": -2.44, "largest_move_of_a_slab_atom_Å": 0.19, "wavenumbers_cm-1": "1561i 105 117 138 175 298 329 346 410 491 912 932 1003 1033 1289 1324 1395 1406 2898 2951 2966", "structure_Å": "C1 0.00 0.00 1.41; H2 -0.51 1.32 1.56; C3 -0.03 -0.60 2.79; H4 -1.01 -0.39 3.27; H5 0.13 -1.69 2.84; H6 0.73 -0.11 3.42; O7 -1.20 2.31 1.29; Cu(s) 1.27 0.73 0.12; Cu(s) -0.07 -1.46 0.07; Cu(s) -1.47 0.61 0.04; Cu(s) 0.01 3.07 0.00; Cu(s) -2.65 2.96 0.13"}}, "run_times": ["a search for a fragment's poses with the learned potential PET-MAD (70 atoms): 349 s on 16 vCPUs (Intel Xeon).", "a search for a step's saddles with the learned potential PET-MAD (71 atoms): 511 s on 16 vCPUs (Intel Xeon).", "rev-vdW-DF2 search for a saddle and its ends in our DFT code, with the learned potential PET-MAD choosing the steps (71 atoms): 544 s on 16 vCPUs (AMD EPYC).", "rev-vdW-DF2 relaxation of a slab in our DFT code (64 atoms): 33 s on 16 vCPUs (AMD EPYC).", "rev-vdW-DF2 single point on a slab in our DFT code, with a search for lower electronic states, 3 runs (64 to 71 atoms): 61 to 456 s each on 16 vCPUs (AMD EPYC, Intel Xeon).", "r²SCAN+rVV10 single point on a slab in our DFT code, with a search for lower electronic states, 2 runs (64 to 71 atoms): 156 to 286 s each on 16 vCPUs (AMD EPYC, Intel Xeon).", "optB88-vdW single point on a slab in our DFT code, with a search for lower electronic states, 2 runs (64 to 71 atoms): 51 to 66 s each on 16 vCPUs (AMD EPYC).", "RPBE single point on a slab in our DFT code, with a search for lower electronic states, 2 runs (64 to 71 atoms): 42 to 93 s each on 16 vCPUs (AMD EPYC, Intel Xeon).", "searches for saddles and their ends with a learned potential, and not DFT (71 atoms): 15 s on one shared H100.", "rev-vdW-DF2 force constants of an adsorbate by finite differences in our DFT code, 2 runs (71 atoms): 314 to 709 s each on 16 vCPUs (AMD EPYC, Intel Xeon)."]}